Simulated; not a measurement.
{"formula": "Ba12Pd5Cu", "space_group": "C2/m", "property": "orbital make-up of the electronic states", "method": {"name": "r²SCAN+rVV10, with Löwdin's projections of the states", "program": "our DFT code", "known_error": "In our tests on 61 crystals, our DFT code and VASP agreed within 0.05 eV on a centre and 1 point on a share nine times in ten, but another choice of orbitals often changes a share by 10 to 60% of itself, and typically moves a centre by 0.1 eV, or by 0.3 for an early metal's d and 0.7 for a metal's p."}, "notes": ["Our DFT code projects the states on free atoms' orbitals, made orthogonal by Löwdin's method, and our own script averages over energy, so counts and shares are approximate.", "A shell's centre is the mean energy of the middle 80% of its filled states, over all its element's atoms, and its marks are the means around their 10% and 90% points. Its count includes its share of the bonds, so a formally empty shell has one too.", "Energies are from the Fermi level, and states are counted down to −12 eV, or −17 for Ba 5p. A shell may have gaps between its marks, so its centre is a mean and needn't be a level. Weight in a distant band can pull a mark far out, and the centre too.", "Densities of states are of both spins, and are converged to about 5%, except beside narrow peaks and in dips. Those at the Fermi level are averaged over about 0.1 eV, so beside a steep edge they take in its tail.", "The rest of the states lies in shells that aren't named, such as most elements' outer s, or in no orbital, as between the atoms. Most metals' empty p shells aren't projected on, so their neighbours' counts and shares take in part of that weight.", "The empty d shell of Ba is projected on for the shares, and not for the counts.", "The d shell of Ba is wide enough to take in part of the neighbours' states, so its weight at the Fermi level can be too high.", "These states are calculated without spin–orbit coupling, which would split Ba 5p."], "structure": {"cell": {"a": 7.924, "b": 13.726, "c": 15.219, "beta": 79.96}, "sites": [["Ba", "4i", 0.1994, 0, 0.3842], ["Ba", "4i", 0.3723, 0, 0.8844], ["Ba", "8j", 0.1284, 0.1666, 0.114], ["Ba", "8j", 0.2086, 0.3303, 0.3841], ["Pd", "2a", 0, 0, 0], ["Pd", "4g", 0, 0.3339, 0], ["Pd", "4h", 0, 0.1667, 0.5], ["Cu", "2d", 0, 0.5, 0.5]], "relaxed_in": "r²SCAN+rVV10", "starting_structure": "a calculated one from the Alexandria database"}, "values": {"filled_shells": {"Ba 5p": {"electrons_per_atom": 6.0, "centre_eV": -14.35, "lower_mark_eV": -14.6, "upper_mark_eV": -14.2}, "Pd 4d": {"electrons_per_atom": 9.7, "centre_eV": -3.04, "lower_mark_eV": -3.3, "upper_mark_eV": -2.9}, "Cu 3d": {"electrons_per_atom": 9.9, "centre_eV": -3.13, "lower_mark_eV": -3.2, "upper_mark_eV": -3.0}}, "states_at_the_fermi_level_per_eV_per_atom": 0.59, "mean_states_per_eV_per_atom_in_ranges_from_the_fermi_level": {"−1.5 to 0 eV": 0.47, "−0.3 to 0 eV": 0.42, "0 to 0.3 eV": 0.83, "0 to 1.5 eV": 1.39}, "shares_at_the_fermi_level_percent": {"Ba 5d": 68, "Pd 4d": 1, "the rest": 30}, "states_at_the_fermi_level_per_eV_per_atom_of_its_element": {"Ba 5d": 0.6, "Pd 4d": 0.032, "Cu 3d": 0.015}}, "ground_state": {"method": "r²SCAN+rVV10", "program": "our DFT code", "energy_above_hull_meV_per_atom": 20, "magnetic_order": "none"}, "notes_on_the_results": {"notes": ["Within 1.5 eV of the Fermi level the density of states, per eV and atom and averaged over about 0.1 eV, is highest (2.09) at +1.25 eV. Within 1.5 eV of the Fermi level it is lowest (0.12) at −1.40 eV."]}, "run_times": {"this_property": ["Our DFT code, r²SCAN+rVV10 single point with density of states, 2 runs (18 atoms, 108 k-points, 500-point k-mesh for the density of states): 2.8 to 3.1 min each on 16 vCPUs (AMD EPYC).", "Of these, the runs added for the analysis of the shells (methods run: r²SCAN+rVV10) used 49 vCPU-minutes.", "Of these, the runs added for the analysis of the Fermi level (methods run: r²SCAN+rVV10) used 45 vCPU-minutes.", "A calculation may also rest on runs that weren't added for it."]}}